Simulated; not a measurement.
{"formula": "KNaTl2Cl4", "space_group": "P2/m", "property": "effective masses", "method": {"name": "r²SCAN+rVV10 without spin–orbit coupling or phonons, as the bare bands' conductivity masses, averaged over each edge's carriers at 300 K", "program": "The DFT code and BoltzTraP2 26.3.1", "known_error": "Without spin–orbit coupling, masses in compounds of Tl, Pb, Bi, Po or At can be far off, and in our tests on two lead chalcogenides were about four times the measured ones or more."}, "notes": ["A carrier's mass is the harmonic mean over directions.", "The distance to the next band is the least at one k-point, among the states within 0.1 eV of the edge.", "Spin–orbit coupling on its heavy atoms can change the masses markedly.", "Coordinates of k are in the reciprocal axes of the conventional cell.", "The remaining notes are on the crystal's structure and ground state.", "Without spin–orbit coupling, the gap in r²SCAN+rVV10 of a halide of Tl or Pb is typically about 10% too narrow.", "With spin–orbit coupling a gap in r²SCAN+rVV10 is usually too narrow, so it needn't be nearer the real one than the gap without."], "structure": {"cell": {"a": 7.424, "b": 4.278, "c": 7.708, "beta": 108.59}, "sites": [["K", "1a", 0, 0, 0], ["Na", "1e", 0.5, 0.5, 0], ["Tl", "1f", 0, 0.5, 0.5], ["Tl", "1g", 0.5, 0, 0.5], ["Cl", "2m", 0.2721, 0, 0.7788], ["Cl", "2n", 0.2577, 0.5, 0.2278]], "relaxed_in": "r²SCAN+rVV10", "starting_structure": "a calculated one from the Alexandria database"}, "values": {"electron_mass_mₑ": 0.72, "electron_masses_by_direction_mₑ": {"along b": 0.59, "at 20° from the normal to the bc plane": 0.61, "at 20° from c": 1.2}, "electron_density_of_states_mass_mₑ": 0.73, "effective_density_of_conduction_states_at_300_K_per_cm3": 1.6e+19, "conduction_bottom_at": "zone-boundary point k = (0.5, 0.5, −0.5)", "distance_to_the_next_conduction_band_eV": 0.47, "hole_mass_mₑ": 1.5, "hole_masses_by_direction_mₑ": {"normal to the ab plane": 0.75, "along b": 2.9, "along a": 3.0}, "hole_density_of_states_mass_mₑ": 1.6, "effective_density_of_valence_states_at_300_K_per_cm3": 5.2e+19, "valence_top_at": "zone-boundary point k = (0, 0, 0.5)", "distance_to_the_next_valence_band_eV": 0.41}, "ground_state": {"method": "r²SCAN+rVV10", "program": "dft", "energy_above_hull_meV_per_atom": 41, "magnetic_order": "none"}, "run_times": {"this_property": ["r²SCAN+rVV10 single point with band energies, 5 runs (8 atoms, 48 k-points): from 8 s (bands at 259 k-points) to 16 s (bands at 281 k-points) on 16 vCPUs, summing to 51 s.", "BoltzTraP2, band interpolation and Boltzmann transport (8 atoms, 3 bands, 572 irreducible k-points): 6 s on 4 vCPUs (Intel Xeon).", "Together these used 14 vCPU-minutes."]}}